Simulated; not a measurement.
{"series": "exchange with a surface group, as the site's atoms change (reaction: Si₃H₈(g) + H* → SiH₃* + Si₂H₆(g); crystal: Si; face: (001)-2×1; cover of the other sites: H)", "what_changes": "the site's atoms", "about": "These values are gathered from the members' own records, and the series may have further members that aren't given here. A pair of members is compared in the methods that have both. The methods disagree on it if two put it in opposite orders, each by more than any stated margin, and it's otherwise too close to tell if one is within that margin. Signs are counted likewise. A percentage is null where the mean size is within the margin. Agreement between methods doesn't show that they're right.", "quantities": [{"quantity": "the barrier from the lowest earlier minimum on the surface to the saddle, in eV", "methods_and_checks": ["Plane-wave PAW DFT on slabs in the DFT code, with no zero-point terms. A learned potential proposed the structures, r²SCAN+rVV10 converged them, and any other method is a single point on those. This sort of step hasn't been checked against measurements. Where 17 of our saddles' energies from the gas were set against experiments, mostly for small molecules on silicon and metals, r²SCAN+rVV10 was off by 0.38 eV on average (70% of their mean size), and too low in 16. On the same structures the error was 0.30 eV (55%) in rev-vdW-DF2, 0.28 eV (51%) in RPBE. RPBE has no dispersion term, so can put a state that dispersion binds, as it does a large adsorbed molecule, far too high. The methods' agreement is therefore also counted without it. A value “on a cluster” is a hybrid's on the slab, corrected to the named method on a cluster that is cut from it, and so isn't independent of that hybrid's."], "members": [{"member": "at a surface Ge atom next to Ge", "r²SCAN+rVV10": 1.91, "CCSD(T) on a cluster": 2.11, "HSE06-D3(BJ)": 1.95, "rev-vdW-DF2": 1.74, "RPBE": 1.57, "ωB97M-V": 2.04}, {"member": "at a surface Ge atom next to Si", "r²SCAN+rVV10": 1.78, "CCSD(T) on a cluster": 1.93, "HSE06-D3(BJ)": 1.75, "rev-vdW-DF2": 1.61, "RPBE": 1.75, "ωB97M-V": 1.84}, {"member": "at a surface Si atom", "r²SCAN+rVV10": 1.87, "CCSD(T) on a cluster": 2.02, "HSE06-D3(BJ)": 1.84, "rev-vdW-DF2": 1.75, "RPBE": 1.57, "ωB97M-V": 1.9}], "agreement": {"margin": 0.03, "all methods but CCSD(T) on a cluster and RPBE": {"on_each_member's_sign": {"agree": 3, "disagree": 0}, "on_each_pair's_order": {"agree": 2, "disagree": 0, "too_close_to_tell": 1}}, "all methods": {"on_each_member's_sign": {"agree": 3, "disagree": 0}, "on_each_pair's_order": {"agree": 0, "disagree": 2, "too_close_to_tell": 1}}, "HSE06-D3(BJ) against r²SCAN+rVV10": {"on_each_member's_sign": {"agree": 3, "disagree": 0}, "on_each_pair's_order": {"agree": 3, "disagree": 0}, "mean_difference": -0.00667, "mean_absolute_difference_as_percent_of_the_mean_size": 1.8, "mean_absolute_difference_in_changes_between_members_as_percent_of_their_mean_size": 53.8}, "rev-vdW-DF2 against r²SCAN+rVV10": {"on_each_member's_sign": {"agree": 3, "disagree": 0}, "on_each_pair's_order": {"agree": 2, "disagree": 0, "too_close_to_tell": 1}, "mean_difference": -0.153, "mean_absolute_difference_as_percent_of_the_mean_size": 8.3, "mean_absolute_difference_in_changes_between_members_as_percent_of_their_mean_size": 38.5}, "ωB97M-V against r²SCAN+rVV10": {"on_each_member's_sign": {"agree": 3, "disagree": 0}, "on_each_pair's_order": {"agree": 3, "disagree": 0}, "mean_difference": 0.0733, "mean_absolute_difference_as_percent_of_the_mean_size": 4.0, "mean_absolute_difference_in_changes_between_members_as_percent_of_their_mean_size": 76.9}, "CCSD(T) on a cluster against r²SCAN+rVV10": {"on_each_member's_sign": {"agree": 3, "disagree": 0}, "on_each_pair's_order": {"agree": 3, "disagree": 0}, "mean_difference": 0.167, "mean_absolute_difference_as_percent_of_the_mean_size": 9.0, "mean_absolute_difference_in_changes_between_members_as_percent_of_their_mean_size": 38.5}, "RPBE against r²SCAN+rVV10": {"on_each_member's_sign": {"agree": 3, "disagree": 0}, "on_each_pair's_order": {"agree": 0, "disagree": 2, "too_close_to_tell": 1}, "mean_difference": -0.223, "mean_absolute_difference_as_percent_of_the_mean_size": 12.1, "mean_absolute_difference_in_changes_between_members_as_percent_of_their_mean_size": 238.5}}}, {"quantity": "the largest rise on the whole way from the reactants to the products, any desorption included, in eV", "methods_and_checks": ["Plane-wave PAW DFT on slabs in the DFT code, with no zero-point terms. A learned potential proposed the structures, r²SCAN+rVV10 converged them, and any other method is a single point on those. This sort of step hasn't been checked against measurements. Where 17 of our saddles' energies from the gas were set against experiments, mostly for small molecules on silicon and metals, r²SCAN+rVV10 was off by 0.38 eV on average (70% of their mean size), and too low in 16. On the same structures the error was 0.30 eV (55%) in rev-vdW-DF2, 0.28 eV (51%) in RPBE. RPBE has no dispersion term, so can put a state that dispersion binds, as it does a large adsorbed molecule, far too high. The methods' agreement is therefore also counted without it. A value “on a cluster” is a hybrid's on the slab, corrected to the named method on a cluster that is cut from it, and so isn't independent of that hybrid's."], "members": [{"member": "at a surface Ge atom next to Ge", "r²SCAN+rVV10": 1.91, "CCSD(T) on a cluster": 2.11, "HSE06-D3(BJ)": 1.95, "rev-vdW-DF2": 1.74, "RPBE": 2.02, "ωB97M-V": 2.04}, {"member": "at a surface Ge atom next to Si", "r²SCAN+rVV10": 1.78, "CCSD(T) on a cluster": 1.93, "HSE06-D3(BJ)": 1.75, "rev-vdW-DF2": 1.61, "RPBE": 2.12, "ωB97M-V": 1.84}, {"member": "at a surface Si atom", "r²SCAN+rVV10": 1.87, "CCSD(T) on a cluster": 2.02, "HSE06-D3(BJ)": 1.84, "rev-vdW-DF2": 1.75, "RPBE": 2.01, "ωB97M-V": 1.9}], "agreement": {"margin": 0.03, "all methods but CCSD(T) on a cluster and RPBE": {"on_each_member's_sign": {"agree": 3, "disagree": 0}, "on_each_pair's_order": {"agree": 2, "disagree": 0, "too_close_to_tell": 1}}, "all methods": {"on_each_member's_sign": {"agree": 3, "disagree": 0}, "on_each_pair's_order": {"agree": 0, "disagree": 2, "too_close_to_tell": 1}}, "HSE06-D3(BJ) against r²SCAN+rVV10": {"on_each_member's_sign": {"agree": 3, "disagree": 0}, "on_each_pair's_order": {"agree": 3, "disagree": 0}, "mean_difference": -0.00667, "mean_absolute_difference_as_percent_of_the_mean_size": 1.8, "mean_absolute_difference_in_changes_between_members_as_percent_of_their_mean_size": 53.8}, "rev-vdW-DF2 against r²SCAN+rVV10": {"on_each_member's_sign": {"agree": 3, "disagree": 0}, "on_each_pair's_order": {"agree": 2, "disagree": 0, "too_close_to_tell": 1}, "mean_difference": -0.153, "mean_absolute_difference_as_percent_of_the_mean_size": 8.3, "mean_absolute_difference_in_changes_between_members_as_percent_of_their_mean_size": 38.5}, "ωB97M-V against r²SCAN+rVV10": {"on_each_member's_sign": {"agree": 3, "disagree": 0}, "on_each_pair's_order": {"agree": 3, "disagree": 0}, "mean_difference": 0.0733, "mean_absolute_difference_as_percent_of_the_mean_size": 4.0, "mean_absolute_difference_in_changes_between_members_as_percent_of_their_mean_size": 76.9}, "CCSD(T) on a cluster against r²SCAN+rVV10": {"on_each_member's_sign": {"agree": 3, "disagree": 0}, "on_each_pair's_order": {"agree": 3, "disagree": 0}, "mean_difference": 0.167, "mean_absolute_difference_as_percent_of_the_mean_size": 9.0, "mean_absolute_difference_in_changes_between_members_as_percent_of_their_mean_size": 38.5}, "RPBE against r²SCAN+rVV10": {"on_each_member's_sign": {"agree": 3, "disagree": 0}, "on_each_pair's_order": {"agree": 0, "disagree": 2, "too_close_to_tell": 1}, "mean_difference": 0.197, "mean_absolute_difference_as_percent_of_the_mean_size": 10.6, "mean_absolute_difference_in_changes_between_members_as_percent_of_their_mean_size": 176.9}}}, {"quantity": "the saddle's energy from the gas, in eV", "methods_and_checks": ["Plane-wave PAW DFT on slabs in the DFT code, with no zero-point terms. A learned potential proposed the structures, r²SCAN+rVV10 converged them, and any other method is a single point on those. This sort of step hasn't been checked against measurements. Where 17 of our saddles' energies from the gas were set against experiments, mostly for small molecules on silicon and metals, r²SCAN+rVV10 was off by 0.38 eV on average (70% of their mean size), and too low in 16. On the same structures the error was 0.30 eV (55%) in rev-vdW-DF2, 0.28 eV (51%) in RPBE. RPBE has no dispersion term, so can put a state that dispersion binds, as it does a large adsorbed molecule, far too high. The methods' agreement is therefore also counted without it. A value “on a cluster” is a hybrid's on the slab, corrected to the named method on a cluster that is cut from it, and so isn't independent of that hybrid's."], "members": [{"member": "at a surface Ge atom next to Ge", "r²SCAN+rVV10": 1.48, "CCSD(T) on a cluster": 1.51, "HSE06-D3(BJ)": 1.29, "rev-vdW-DF2": 1.3, "RPBE": 2.02, "ωB97M-V": 1.43}, {"member": "at a surface Ge atom next to Si", "r²SCAN+rVV10": 1.37, "CCSD(T) on a cluster": 1.35, "HSE06-D3(BJ)": 1.12, "rev-vdW-DF2": 1.18, "RPBE": 2.12, "ωB97M-V": 1.27}, {"member": "at a surface Si atom", "r²SCAN+rVV10": 1.44, "CCSD(T) on a cluster": 1.43, "HSE06-D3(BJ)": 1.18, "rev-vdW-DF2": 1.3, "RPBE": 2.01, "ωB97M-V": 1.29}], "agreement": {"margin": 0.03, "all methods but CCSD(T) on a cluster and RPBE": {"on_each_member's_sign": {"agree": 3, "disagree": 0}, "on_each_pair's_order": {"agree": 1, "disagree": 0, "too_close_to_tell": 2}}, "all methods": {"on_each_member's_sign": {"agree": 3, "disagree": 0}, "on_each_pair's_order": {"agree": 0, "disagree": 2, "too_close_to_tell": 1}}, "HSE06-D3(BJ) against r²SCAN+rVV10": {"on_each_member's_sign": {"agree": 3, "disagree": 0}, "on_each_pair's_order": {"agree": 3, "disagree": 0}, "mean_difference": -0.233, "mean_absolute_difference_as_percent_of_the_mean_size": 16.3, "mean_absolute_difference_in_changes_between_members_as_percent_of_their_mean_size": 63.6}, "rev-vdW-DF2 against r²SCAN+rVV10": {"on_each_member's_sign": {"agree": 3, "disagree": 0}, "on_each_pair's_order": {"agree": 2, "disagree": 0, "too_close_to_tell": 1}, "mean_difference": -0.17, "mean_absolute_difference_as_percent_of_the_mean_size": 11.9, "mean_absolute_difference_in_changes_between_members_as_percent_of_their_mean_size": 45.5}, "ωB97M-V against r²SCAN+rVV10": {"on_each_member's_sign": {"agree": 3, "disagree": 0}, "on_each_pair's_order": {"agree": 2, "disagree": 0, "too_close_to_tell": 1}, "mean_difference": -0.1, "mean_absolute_difference_as_percent_of_the_mean_size": 7.0, "mean_absolute_difference_in_changes_between_members_as_percent_of_their_mean_size": 90.9}, "CCSD(T) on a cluster against r²SCAN+rVV10": {"on_each_member's_sign": {"agree": 3, "disagree": 0}, "on_each_pair's_order": {"agree": 3, "disagree": 0}, "mean_difference": 0.0, "mean_absolute_difference_as_percent_of_the_mean_size": 1.4, "mean_absolute_difference_in_changes_between_members_as_percent_of_their_mean_size": 45.5}, "RPBE against r²SCAN+rVV10": {"on_each_member's_sign": {"agree": 3, "disagree": 0}, "on_each_pair's_order": {"agree": 0, "disagree": 2, "too_close_to_tell": 1}, "mean_difference": 0.62, "mean_absolute_difference_as_percent_of_the_mean_size": 43.4, "mean_absolute_difference_in_changes_between_members_as_percent_of_their_mean_size": 190.9}}}, {"quantity": "the adsorption energy, in eV", "methods_and_checks": ["Plane-wave PAW DFT on slabs in the DFT code, with no zero-point terms. A learned potential proposed the structures, r²SCAN+rVV10 converged them, and any other method is a single point on those. This sort of step hasn't been checked against measurements. Where 17 of our saddles' energies from the gas were set against experiments, mostly for small molecules on silicon and metals, r²SCAN+rVV10 was off by 0.38 eV on average (70% of their mean size), and too low in 16. On the same structures the error was 0.30 eV (55%) in rev-vdW-DF2, 0.28 eV (51%) in RPBE. RPBE has no dispersion term, so can put a state that dispersion binds, as it does a large adsorbed molecule, far too high. The methods' agreement is therefore also counted without it. A value “on a cluster” is a hybrid's on the slab, corrected to the named method on a cluster that is cut from it, and so isn't independent of that hybrid's."], "members": [{"member": "at a surface Ge atom next to Ge", "r²SCAN+rVV10": -0.43, "CCSD(T) on a cluster": -0.61, "HSE06-D3(BJ)": -0.66, "rev-vdW-DF2": -0.44, "RPBE": 0.45, "ωB97M-V": -0.61}, {"member": "at a surface Ge atom next to Si", "r²SCAN+rVV10": -0.41, "CCSD(T) on a cluster": -0.58, "HSE06-D3(BJ)": -0.63, "rev-vdW-DF2": -0.44, "RPBE": 0.37, "ωB97M-V": -0.58}, {"member": "at a surface Si atom", "r²SCAN+rVV10": -0.43, "CCSD(T) on a cluster": -0.58, "HSE06-D3(BJ)": -0.66, "rev-vdW-DF2": -0.45, "RPBE": 0.44, "ωB97M-V": -0.61}], "agreement": {"margin": 0.03, "all methods but CCSD(T) on a cluster and RPBE": {"on_each_member's_sign": {"agree": 3, "disagree": 0}, "on_each_pair's_order": {"agree": 0, "disagree": 0, "too_close_to_tell": 3}}, "all methods": {"on_each_member's_sign": {"agree": 0, "disagree": 3}, "on_each_pair's_order": {"agree": 0, "disagree": 0, "too_close_to_tell": 3}}, "HSE06-D3(BJ) against r²SCAN+rVV10": {"on_each_member's_sign": {"agree": 3, "disagree": 0}, "on_each_pair's_order": {"agree": 0, "disagree": 0, "too_close_to_tell": 3}, "mean_difference": -0.227, "mean_absolute_difference_as_percent_of_the_mean_size": 53.5, "mean_absolute_difference_in_changes_between_members_as_percent_of_their_mean_size": null}, "rev-vdW-DF2 against r²SCAN+rVV10": {"on_each_member's_sign": {"agree": 3, "disagree": 0}, "on_each_pair's_order": {"agree": 0, "disagree": 0, "too_close_to_tell": 3}, "mean_difference": -0.02, "mean_absolute_difference_as_percent_of_the_mean_size": 4.7, "mean_absolute_difference_in_changes_between_members_as_percent_of_their_mean_size": null}, "ωB97M-V against r²SCAN+rVV10": {"on_each_member's_sign": {"agree": 3, "disagree": 0}, "on_each_pair's_order": {"agree": 0, "disagree": 0, "too_close_to_tell": 3}, "mean_difference": -0.177, "mean_absolute_difference_as_percent_of_the_mean_size": 41.7, "mean_absolute_difference_in_changes_between_members_as_percent_of_their_mean_size": null}, "CCSD(T) on a cluster against r²SCAN+rVV10": {"on_each_member's_sign": {"agree": 3, "disagree": 0}, "on_each_pair's_order": {"agree": 0, "disagree": 0, "too_close_to_tell": 3}, "mean_difference": -0.167, "mean_absolute_difference_as_percent_of_the_mean_size": 39.4, "mean_absolute_difference_in_changes_between_members_as_percent_of_their_mean_size": null}, "RPBE against r²SCAN+rVV10": {"on_each_member's_sign": {"agree": 0, "disagree": 3}, "on_each_pair's_order": {"agree": 0, "disagree": 0, "too_close_to_tell": 3}, "mean_difference": 0.843, "mean_absolute_difference_as_percent_of_the_mean_size": 199.2, "mean_absolute_difference_in_changes_between_members_as_percent_of_their_mean_size": null}}}, {"quantity": "the reaction energy, in eV", "methods_and_checks": ["Plane-wave PAW DFT on slabs in the DFT code, with no zero-point terms. A learned potential proposed the structures, r²SCAN+rVV10 converged them, and any other method is a single point on those. This sort of step hasn't been checked against measurements. Where 17 of our saddles' energies from the gas were set against experiments, mostly for small molecules on silicon and metals, r²SCAN+rVV10 was off by 0.38 eV on average (70% of their mean size), and too low in 16. On the same structures the error was 0.30 eV (55%) in rev-vdW-DF2, 0.28 eV (51%) in RPBE. RPBE has no dispersion term, so can put a state that dispersion binds, as it does a large adsorbed molecule, far too high. The methods' agreement is therefore also counted without it. A value “on a cluster” is a hybrid's on the slab, corrected to the named method on a cluster that is cut from it, and so isn't independent of that hybrid's."], "members": [{"member": "at a surface Ge atom next to Ge", "r²SCAN+rVV10": -0.35, "CCSD(T) on a cluster": -0.42, "HSE06-D3(BJ)": -0.43, "rev-vdW-DF2": -0.38, "RPBE": -0.19, "ωB97M-V": -0.41}, {"member": "at a surface Ge atom next to Si", "r²SCAN+rVV10": -0.35, "CCSD(T) on a cluster": -0.42, "HSE06-D3(BJ)": -0.43, "rev-vdW-DF2": -0.38, "RPBE": -0.19, "ωB97M-V": -0.42}, {"member": "at a surface Si atom", "r²SCAN+rVV10": -0.23, "CCSD(T) on a cluster": -0.27, "HSE06-D3(BJ)": -0.32, "rev-vdW-DF2": -0.26, "RPBE": -0.07, "ωB97M-V": -0.27}], "agreement": {"margin": 0.03, "all methods but CCSD(T) on a cluster and RPBE": {"on_each_member's_sign": {"agree": 3, "disagree": 0}, "on_each_pair's_order": {"agree": 2, "disagree": 0, "too_close_to_tell": 1}}, "all methods": {"on_each_member's_sign": {"agree": 3, "disagree": 0}, "on_each_pair's_order": {"agree": 2, "disagree": 0, "too_close_to_tell": 1}}, "HSE06-D3(BJ) against r²SCAN+rVV10": {"on_each_member's_sign": {"agree": 3, "disagree": 0}, "on_each_pair's_order": {"agree": 2, "disagree": 0, "too_close_to_tell": 1}, "mean_difference": -0.0833, "mean_absolute_difference_as_percent_of_the_mean_size": 26.9, "mean_absolute_difference_in_changes_between_members_as_percent_of_their_mean_size": 8.3}, "rev-vdW-DF2 against r²SCAN+rVV10": {"on_each_member's_sign": {"agree": 3, "disagree": 0}, "on_each_pair's_order": {"agree": 2, "disagree": 0, "too_close_to_tell": 1}, "mean_difference": -0.03, "mean_absolute_difference_as_percent_of_the_mean_size": 9.7, "mean_absolute_difference_in_changes_between_members_as_percent_of_their_mean_size": 0.0}, "ωB97M-V against r²SCAN+rVV10": {"on_each_member's_sign": {"agree": 3, "disagree": 0}, "on_each_pair's_order": {"agree": 2, "disagree": 0, "too_close_to_tell": 1}, "mean_difference": -0.0567, "mean_absolute_difference_as_percent_of_the_mean_size": 18.3, "mean_absolute_difference_in_changes_between_members_as_percent_of_their_mean_size": 25.0}, "CCSD(T) on a cluster against r²SCAN+rVV10": {"on_each_member's_sign": {"agree": 3, "disagree": 0}, "on_each_pair's_order": {"agree": 2, "disagree": 0, "too_close_to_tell": 1}, "mean_difference": -0.06, "mean_absolute_difference_as_percent_of_the_mean_size": 19.4, "mean_absolute_difference_in_changes_between_members_as_percent_of_their_mean_size": 25.0}, "RPBE against r²SCAN+rVV10": {"on_each_member's_sign": {"agree": 3, "disagree": 0}, "on_each_pair's_order": {"agree": 2, "disagree": 0, "too_close_to_tell": 1}, "mean_difference": 0.16, "mean_absolute_difference_as_percent_of_the_mean_size": 51.6, "mean_absolute_difference_in_changes_between_members_as_percent_of_their_mean_size": 0.0}}}]}